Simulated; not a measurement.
{"material": "amorphous Si₅₁Mg₄₉ oxide", "family": "silicate glasses and oxynitrides", "design": {"base": "Si", "second": "Mg", "second_percent": 49, "third": null, "third_percent": 0, "fourth": null, "fourth_percent": 0, "nitrogen": 0}, "nominal_atomic_percent": {"Mg": 19.52, "O": 60.16, "Si": 20.32}, "method": "One cell of this glass, which learned potentials quenched from the melt and DFT then relaxed. One cell's values scatter about the glass's. Springs kept the hot anions from pairing. So fast a quench leaves more disorder than a real glass has, and the composition may really crystallise or unmix. VASP then calculated the cells in r²SCAN+rVV10 at one k-point, without spin. A learned potential proposes how the ions follow a strain or a field, and directions in which it slides are pinned. That can leave one cell's modulus a fifth too high. The moduli are Voigt's averages, an upper bound. Neighbours are counted within 1.32 times the cation's usual distance to its three nearest anions, and their means are over the cations. The mean bond length averages each kind of bond's median. The formation energy is from the elements' crystals and molecules, with no correction. The electrons' responses are plain r²SCAN's. The spectrum is of independent electrons on a finer mesh, with the empty bands raised by HSE06's shift. Tauc's line is fitted where α is 30,000 to 200,000 per cm, and no gap is given where it ends well below the cells' lowest transitions. The index is at 633 nm, from ε∞ in a finite field, with that spectrum's dispersion.", "check_against_measurements": {"summary": "Against measurements on dense films and bulk glasses of oxides and oxynitrides, this method's mean error, and its root-mean-square error in a change, were: density 1% low and 5% (45 cases); Young's modulus 18% low and 21% (29 cases); index 1% high and 3% (34 cases); dielectric constant κ 3% low and 37% (76 cases); Tauc gap 13% low and 23% (31 cases, and 1 with no value). Over amorphous materials of all sorts, they were 1% high and 2% for 50 bond lengths, and 1% high and 13% for 53 coordination numbers. No formation energy or thermal conductivity was compared.", "properties": {"density": {"bar": "met", "least_change_taken_as_resolved": "12%"}, "Young's modulus": {"bar": "missed, with an error in a change of 21% (23% among films), against a bar of 11% and 64% for predicting no change", "least_change_taken_as_resolved": "26%"}, "refractive index": {"bar": "missed, with an error in a change of 4.1% among films, against a bar of 3.5% and 19% for predicting no change", "least_change_taken_as_resolved": "7%"}, "dielectric constant κ": {"bar": "missed, with an error in a change of 37% (45% among films), against a bar of 15% and 90% for predicting no change", "least_change_taken_as_resolved": "57%"}, "Tauc gap": {"bar": "missed, with an error in a change of 23%, against a bar of 9% and 39% for predicting no change", "least_change_taken_as_resolved": "26%"}, "mean bond length": {"bar": "missed, with an error in a change of 2.7% among films, against a bar of 2% and 22% for predicting no change", "least_change_taken_as_resolved": "4%"}, "mean coordination number": {"bar": "missed, with an error in a change of 13% (15% among films), against a bar of 10% and 69% for predicting no change", "least_change_taken_as_resolved": "17%"}}}, "atoms_in_the_cell": {"Mg": 19, "O": 59, "Si": 20}, "density_g_per_cm3": 2.779, "youngs_modulus_gpa": 94.761, "mean_coordination": 4.436, "mean_bond_length_angstrom": 1.837, "formation_energy_ev_per_atom": -2.992, "static_dielectric_constant": 6.404, "refractive_index": 1.587, "tauc_gap_ev": 5.914, "bulk_modulus_gpa": 69.158, "shear_modulus_gpa": 37.26, "electronic_dielectric_constant": 2.485, "hse06_gap_between_levels_at_gamma_ev": 5.744, "failures": [], "structure_from_the_learned_potential": {"cubic_cell_side_angstrom": 10.582, "positions_angstrom": {"Mg": [[4.715, 2.642, 9.42], [1.021, 8.109, 0.661], [3.138, 4.45, 7.842], [10.395, 6.329, 4.227], [4.855, 0.278, 3.659], [8.016, 6.718, 8.538], [0.754, 3.279, 4.487], [9.96, 1.998, 1.131], [3.742, 0.012, 6.546], [7.341, 8.502, 4.021], [9.39, 8.81, 6.254], [2.291, 8.951, 3.242], [1.736, 7.72, 7.821], [3.563, 2.559, 2.673], [2.469, 5.663, 2.436], [9.79, 3.977, 7.053], [7.087, 2.667, 0.665], [8.501, 1.781, 8.741], [5.372, 6.062, 5.743]], "O": [[1.409, 4.241, 6.522], [4.548, 5.671, 10.494], [5.146, 4.02, 8.095], [3.184, 9.11, 7.747], [7.904, 9.678, 5.487], [1.486, 1.689, 0.674], [0.476, 7.784, 2.646], [4.737, 5.437, 2.492], [1.026, 6.903, 6.056], [0.065, 1.433, 5.24], [9.368, 5.787, 0.468], [0.69, 9.879, 4.163], [2.097, 6.474, 0.712], [6.509, 1.589, 9.694], [3.6, 8.123, 10.14], [6.966, 5.009, 1.186], [6.04, 4.066, 5.638], [9.445, 0.155, 9.63], [3.127, 0.086, 9.966], [10.276, 2.169, 7.767], [7.247, 9.635, 0.64], [5.213, 3.277, 0.812], [6.979, 7.201, 10.071], [8.124, 1.373, 1.616], [8.919, 5.487, 2.994], [7.806, 3.38, 7.601], [9.589, 4.327, 5.074], [6.795, 5.889, 7.176], [1.966, 0.865, 6.418], [5.445, 9.638, 9.148], [5.384, 7.906, 1.626], [10.498, 10.135, 7.268], [5.083, 2.281, 3.85], [0.618, 8.592, 9.368], [5.414, 10.391, 5.591], [6.634, 10.135, 3.075], [2.596, 3.86, 1.589], [3.343, 7.37, 3.242], [3.502, 5.681, 6.036], [2.882, 3.265, 9.5], [7.224, 1.696, 5.333], [2.06, 2.001, 3.842], [9.537, 5.223, 8.589], [1.78, 9.72, 1.482], [3.787, 0.797, 1.861], [4.652, 1.176, 7.947], [0.581, 4.0, 10.467], [10.042, 3.099, 2.819], [7.808, 7.472, 1.942], [7.42, 3.468, 3.501], [5.863, 7.183, 4.196], [1.513, 5.223, 4.116], [2.634, 6.173, 8.69], [9.354, 7.993, 4.458], [9.184, 9.799, 2.484], [8.828, 3.186, 10.354], [7.214, 0.388, 7.587], [8.968, 8.363, 8.094], [3.054, 10.314, 4.472]], "Si": [[4.873, 7.064, 2.92], [0.362, 1.091, 6.817], [9.71, 4.539, 10.027], [2.577, 0.389, 0.883], [5.317, 4.853, 1.057], [6.518, 4.261, 7.276], [6.373, 2.846, 4.59], [6.908, 0.231, 5.96], [8.238, 5.958, 1.587], [3.822, 9.404, 9.199], [10.181, 8.936, 3.387], [1.93, 5.567, 5.706], [5.95, 0.511, 8.624], [3.218, 6.548, 10.137], [1.663, 0.678, 4.695], [1.968, 3.261, 0.224], [6.767, 8.104, 0.74], [8.952, 3.945, 3.625], [7.749, 10.454, 1.957], [9.953, 9.484, 8.796]]}}, "structure_relaxed_by_dft": {"cubic_cell_side_angstrom": 10.553, "positions_angstrom": {"Mg": [[4.71, 2.628, 9.391], [0.993, 8.073, 0.675], [3.131, 4.427, 7.815], [10.353, 6.294, 4.214], [4.838, 0.264, 3.645], [7.999, 6.709, 8.508], [0.747, 3.267, 4.462], [9.936, 1.972, 1.113], [3.738, 0.005, 6.511], [7.322, 8.483, 4.017], [9.395, 8.794, 6.235], [2.271, 8.916, 3.247], [1.724, 7.699, 7.801], [3.555, 2.548, 2.668], [2.446, 5.647, 2.429], [9.768, 3.974, 7.03], [7.073, 2.67, 0.67], [8.478, 1.792, 8.728], [5.358, 6.062, 5.74]], "O": [[1.392, 4.222, 6.503], [4.529, 5.648, 10.462], [5.133, 4.006, 8.073], [3.169, 9.084, 7.713], [7.933, 9.68, 5.45], [1.48, 1.684, 0.671], [0.479, 7.744, 2.656], [4.729, 5.416, 2.493], [1.016, 6.89, 6.039], [0.058, 1.432, 5.239], [9.358, 5.8, 0.464], [0.672, 9.835, 4.187], [2.08, 6.452, 0.71], [6.504, 1.584, 9.672], [3.585, 8.097, 10.109], [6.949, 4.994, 1.167], [6.024, 4.064, 5.619], [9.428, 0.175, 9.632], [3.112, 0.085, 9.935], [10.258, 2.182, 7.771], [7.222, 9.62, 0.627], [5.194, 3.253, 0.813], [6.965, 7.171, 10.048], [8.105, 1.376, 1.617], [8.894, 5.47, 2.972], [7.793, 3.373, 7.582], [9.554, 4.309, 5.051], [6.783, 5.882, 7.157], [1.973, 0.884, 6.414], [5.435, 9.602, 9.118], [5.354, 7.888, 1.621], [10.487, 10.118, 7.27], [5.053, 2.265, 3.857], [0.617, 8.566, 9.358], [5.421, 10.346, 5.571], [6.614, 10.105, 3.067], [2.597, 3.853, 1.585], [3.325, 7.344, 3.245], [3.494, 5.657, 6.014], [2.88, 3.244, 9.469], [7.219, 1.707, 5.317], [2.048, 1.99, 3.823], [9.514, 5.229, 8.554], [1.753, 9.69, 1.49], [3.78, 0.783, 1.86], [4.652, 1.167, 7.915], [0.589, 4.005, 10.427], [10.016, 3.082, 2.796], [7.78, 7.468, 1.943], [7.381, 3.464, 3.467], [5.852, 7.17, 4.191], [1.501, 5.2, 4.103], [2.616, 6.148, 8.655], [9.309, 7.943, 4.45], [9.167, 9.765, 2.469], [8.803, 3.199, 10.327], [7.218, 0.386, 7.563], [8.943, 8.358, 8.072], [3.04, 10.276, 4.476]], "Si": [[4.856, 7.042, 2.919], [0.373, 1.104, 6.819], [9.691, 4.548, 9.995], [2.564, 0.38, 0.884], [5.298, 4.833, 1.054], [6.505, 4.254, 7.255], [6.351, 2.844, 4.572], [6.914, 0.239, 5.935], [8.211, 5.956, 1.571], [3.809, 9.376, 9.167], [10.143, 8.895, 3.39], [1.92, 5.551, 5.69], [5.951, 0.504, 8.599], [3.199, 6.523, 10.104], [1.649, 0.675, 4.691], [1.964, 3.255, 0.221], [6.734, 8.091, 0.735], [8.919, 3.927, 3.597], [7.731, 10.428, 1.95], [9.929, 9.471, 8.79]]}}, "run_times": ["melt and quench on the learned potential PET-MAD-S 1.6 (with VASP's single points, to correct its pressure), 5 runs (98 atoms): 5,030 to 7,234 s each on 4 vCPUs (AMD EPYC).", "r²SCAN+rVV10 relaxation in VASP, 6 runs (98 to 100 atoms): 209 to 387 s each on 16 vCPUs (AMD EPYC, Intel Xeon).", "r²SCAN response to a field in VASP, 4 runs (98 to 100 atoms): 460 to 897 s each on 16 vCPUs (AMD EPYC).", "r²SCAN response to a field in VASP (again, by damped steps, as the Born charges had missed their sum rule) (98 atoms): 1,022 s on 16 vCPUs (AMD EPYC).", "r²SCAN+rVV10 force constants in VASP, 4 runs (98 to 100 atoms): 351 to 596 s each on 16 vCPUs (AMD EPYC).", "r²SCAN+rVV10 elastic constants in VASP, 6 runs (98 to 100 atoms): 483 to 2,092 s each on 16 vCPUs (AMD EPYC, Intel Xeon).", "HSE06 levels in VASP, 4 runs (98 to 100 atoms): 81 to 159 s each on 16 vCPUs (AMD EPYC, Intel Xeon).", "r²SCAN optical spectrum in VASP, 4 runs (98 to 100 atoms): 279 to 637 s each on 16 vCPUs (AMD EPYC, Intel Xeon).", "melt and quench on the learned potential PET-MAD-S 1.6 (100 atoms): 4,857 s on 4 vCPUs (AMD EPYC)."]}